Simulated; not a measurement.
{"formula": "SnGeSe2", "space_group": "Pmn2_1", "property": "Bader charges", "method": {"name": "r²SCAN+rVV10, with Bader's analysis of the density", "program": "our DFT code", "known_error": "In our tests on over 100 crystals, our DFT code's and VASP's mean charges of an element differed by 0.01 e in the median, and by about 0.3 e at most, in perchlorates, where our DFT code's match a calculation with all the electrons."}, "notes": ["Sites are numbered by element in the order of the structure's list, and are given only where an element's atoms differ by 0.05 e or more.", "A Bader charge is not an oxidation state: in a salt it's usually smaller, and in an alloy it also counts how the atoms share the space.", "Our own script averages the atoms' charges, and gives any maximum of the density on a bond between two like atoms of a non-metal or metalloid to those atoms.", "The values leave out spin–orbit coupling."], "caution": "The crystal's structure or ground state is in some doubt; see the notes after the results.", "structure": {"cell": {"a": 3.957, "b": 11.177, "c": 4.582}, "sites": [["Sn", "2a", 0, 0.1385, 0], ["Ge", "2a", 0, 0.6231, 0.2657], ["Se", "2a", 0, 0.4015, 0.4047], ["Se", "2a", 0, 0.8943, 0.9075]], "relaxed_in": "r²SCAN+rVV10", "starting_structure": "a calculated one from the Open Quantum Materials Database"}, "values": {"mean_charges_e": {"Sn": 0.9, "Ge": 0.66, "Se": -0.78}, "charges_of_unlike_sites_e": {"Se1": -0.69, "Se2": -0.87}, "mean_basin_volumes_Å3": {"Sn": 23.5, "Ge": 20.4, "Se": 28.7}}, "ground_state": {"method": "r²SCAN+rVV10", "program": "our DFT code", "energy_above_hull_meV_per_atom": 23, "magnetic_order": "none"}, "notes_on_the_results": {"notes": ["The remaining notes are on the crystal's structure and ground state.", "At its size, the gap in r²SCAN+rVV10 is typically 20 to 40% too narrow, by our tests, and can be under half the real one."]}, "run_times": {"this_property": ["Our DFT code, r²SCAN+rVV10 single point with Bader charges (8 atoms, 192 k-points): 29 s on 4 vCPUs (AMD EPYC)."]}}